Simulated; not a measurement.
{"formula": "CaFe2AmO6", "space_group": "P2_1", "property": "Bader charges", "method": {"name": "r²SCAN+U (U = 2.5 eV on Fe), with Bader's analysis of the density", "program": "our DFT code", "known_error": "In our tests on over 100 crystals, our DFT code's and VASP's mean charges of an element differed by 0.01 e in the median, and by about 0.3 e at most, in perchlorates, where our DFT code's match a calculation with all the electrons."}, "notes": ["A Bader charge is not an oxidation state: in a salt it's usually smaller, and in an alloy it also counts how the atoms share the space.", "Our own script averages the atoms' charges, and gives any maximum of the density on a bond between two like atoms of a non-metal or metalloid to those atoms.", "The values leave out spin–orbit coupling.", "The remaining notes are on the crystal's structure and ground state.", "Nearly all the compounds of Am from which the hull is built are copies of like elements' compounds, so a missing competing phase is likelier than usual.", "A partly filled 5f shell has several states in r²SCAN, and a calculation can end in one that is up to 0.1 eV per atom above the lowest, with another gap and another ranking of the magnetic orders. An order of the 5f electrons can distort a crystal far more here than it really does: in our tests it strained a cubic one by 3.5%. In our tests against measurement, r²SCAN bound trivalent americium too weakly, by about 0.8 eV for each Am atom, and tetravalent by 0.4. So it can make americium divalent where it really isn't.", "The ground state's moments on americium are the spins alone, without the orbital moments that spin–orbit coupling brings. In trivalent americium, the usual kind, the orbital moment cancels the spin, so americium may really have no moment.", "r²SCAN puts the filled 5f levels of americium too high and the empty ones too low, so the real gap may be much wider than r²SCAN's, as it was by 1.5 to 2 eV in our tests of three dioxides.", "With spin–orbit coupling a gap in r²SCAN+U is usually too narrow, so it needn't be nearer the real one than the gap without.", "r²SCAN+U can choose the wrong magnetic order, or give one to a crystal that really has none."], "structure": {"cell": {"a": 5.354, "b": 7.681, "c": 5.617, "beta": 90.02}, "sites": [["Ca", "2a", 0.0194, 0, 0.4411], ["Fe", "2a", 0.0068, 0.2421, 0.9924], ["Fe", "2a", 0.4963, 0.2436, 0.5077], ["Am", "2a", 0.4869, 0.9653, 0.9288], ["O", "2a", 0.1204, 0.5014, 0.9638], ["O", "2a", 0.2056, 0.8117, 0.7184], ["O", "2a", 0.2093, 0.1927, 0.7086], ["O", "2a", 0.2957, 0.8115, 0.2084], ["O", "2a", 0.314, 0.1966, 0.192], ["O", "2a", 0.396, 0.4982, 0.451]], "relaxed_in": "r²SCAN+U (U = 2.5 eV on Fe)", "starting_structure": "a guess, made by putting other elements into another crystal's structure, with its cell estimated from like compounds, by learned potentials and a fit to DFT's volumes"}, "values": {"mean_charges_e": {"Ca": 1.61, "Fe": 1.88, "Am": 2.34, "O": -1.29}, "mean_basin_volumes_Å3": {"Ca": 11.4, "Fe": 7.5, "Am": 15.2, "O": 12.3}}, "ground_state": {"method": "r²SCAN+U", "program": "our DFT code", "energy_above_hull_meV_per_atom": 55, "magnetic_order": "antiferromagnetic"}, "notes_on_the_results": {"notes": ["The remaining notes are on the crystal's structure and ground state.", "The crystal's relaxation began in space group P-1 with 20 atoms in the primitive cell, and didn't keep that symmetry."]}, "run_times": {"this_property": ["Our DFT code, r²SCAN+U single point with Bader charges (20 atoms, 180 k-points, spin-polarised): 2.8 min on 16 vCPUs (Intel Xeon)."]}}